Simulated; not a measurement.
{"formula": "SrBiSe3", "space_group": "C2/m", "property": "effective masses", "method": {"name": "r²SCAN+rVV10 without spin–orbit coupling or phonons, as the bare bands' conductivity masses, averaged over each edge's carriers at 300 K", "program": "The DFT code and BoltzTraP2 26.3.1", "known_error": "Without spin–orbit coupling, masses in compounds of Tl, Pb, Bi, Po or At can be far off, and in our tests on two lead chalcogenides were about four times the measured ones or more."}, "notes": ["A carrier's mass is the harmonic mean over directions.", "The distance to the next band is the least at one k-point, among the states within 0.1 eV of the edge.", "Spin–orbit coupling on its heavy atoms can change the masses markedly.", "Coordinates of k are in the reciprocal axes of the conventional cell.", "The remaining notes are on the crystal's structure and ground state.", "Without spin–orbit coupling, the gap in r²SCAN+rVV10 of a compound of Pb, Bi or Po can be far wider than the real one, as it is in PbTe and Bi₂Te₃.", "With spin–orbit coupling a gap in r²SCAN+rVV10 is usually too narrow, so it needn't be nearer the real one than the gap without."], "values": {"electron_mass_mₑ": 0.23, "electron_masses_by_direction_mₑ": {"along b": 0.079, "at 5° from the normal to the bc plane": 2.2, "at 5° from c": 3.5}, "electron_density_of_states_mass_mₑ": 1.7, "effective_density_of_conduction_states_at_300_K_per_cm3": 5.4e+19, "conduction_bottom_at": "near k = (0.92, 0.47, −0.43)", "distance_to_the_next_conduction_band_eV": 0.25, "hole_mass_mₑ": 0.36, "hole_masses_by_direction_mₑ": {"along b": 0.16, "at 7° from the normal to the ab plane": 0.56, "at 7° from a": 2.7}, "hole_density_of_states_mass_mₑ": 1.5, "effective_density_of_valence_states_at_300_K_per_cm3": 4.6e+19, "valence_top_at": "near k = (0.2, 0.57, −0.29)", "distance_to_the_next_valence_band_eV": 0.3}, "structure": {"cell": {"a": 15.014, "b": 5.698, "c": 8.155, "beta": 113.26}, "sites": [["Sr", "4i", 0.1146, 0, 0.3129], ["Bi", "4i", 0.344, 0, 0.1216], ["Se", "4i", 0.1326, 0, 0.927], ["Se", "4i", 0.3371, 0, 0.4434], ["Se", "4i", 0.4531, 0, 0.8388]], "relaxed_in": "r²SCAN+rVV10", "starting_structure": "a calculated one from the Alexandria database"}, "ground_state": {"method": "r²SCAN+rVV10", "program": "dft", "energy_above_hull_meV_per_atom": 142, "magnetic_order": "none"}, "notes_on_the_results": {"notes": ["The remaining notes are on the crystal's structure and ground state.", "The crystal lies 142 meV per atom above another structure of this formula, one from the Materials Project in space group P2_12_12_1."]}, "run_times": {"this_property": ["r²SCAN+rVV10 single point with band energies, 6 runs (10 atoms, 36 k-points): from 11 s (bands at 58 k-points) to 24 s (bands at 270 k-points) on 16 vCPUs, summing to 97 s.", "r²SCAN+rVV10 single point with band energies (10 atoms, 36 k-points, bands at 2 k-points): 16 s on 4 vCPUs (Intel Xeon).", "BoltzTraP2, band interpolation and Boltzmann transport (10 atoms, 5 bands, 599 irreducible k-points): 26 s on 4 vCPUs (Intel Xeon).", "Together these used 29 vCPU-minutes."]}}